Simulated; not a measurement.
{"material": "BiLuO₃/Ba₀.₅Pb₀.₅HfO₃ on BiLuO₃(001)", "family": "junctions of perovskite oxides", "design": {"substrate": "BiLuO3", "face": "001", "first": "BiLuO3", "second": "Ba0.5Pb0.5HfO3"}, "junction": "BiLuO₃/Ba₀.₅Pb₀.₅HfO₃ on BiLuO₃(001)", "structure": "perovskite", "substrate": "BiLuO₃", "face": "(001)", "method": {"program": "dft", "version": "0.2.0 for most permittivities and relaxations of superlattices", "settings": "PAW at 520 eV. Each layer is relaxed in r²SCAN as a strained bulk crystal. Its band edges are those of a dielectric-dependent hybrid, which is PBE0 with its share of exact exchange set once to the inverse of the layer's electronic permittivity in r²SCAN. r²SCAN adds the shifts from a finer k-mesh and from spin–orbit coupling. The potentials at the atoms of an r²SCAN superlattice line up the two layers, whose middles are held while the interfaces relax, and the barriers are the mean of its two interfaces'."}, "check_against_measurements": {"summary": "The barrier for holes was compared with five measured junctions (Schafranek et al., 2011; Treske et al., 2015; Baniecki et al., 2017; Kim et al., 2019; Hoffmann et al., 2026), which are too few for a verdict. Two of the five are photoemission values that their authors think 0.3 and 0.4 eV too small, and two more junctions were left out since laboratories disagree. Its mean error was 0.58 eV in a value, more than the measured values' mean size of 0.34 eV, and 0.43 eV in a change between two junctions, which beats predicting no change (0.73 eV) only through one of the five. Two barriers calculated as 1.1 eV were measured as 0.16 and 0.30 eV, and one calculated as −0.54 eV as 0.15 eV. HSE06, which hadn't been chosen beforehand, did better on the same five, with 0.37 eV in a value and 0.16 eV in a change. The barrier for electrons did worse than predicting no change, with a mean error of 1.2 eV on six junctions, whose values were derived from valence offsets and gaps, or from tunnelling fits that their authors call underestimates (Kim et al., 2017 and 2019; Cho et al., 2021). Alloys and the gaps are unchecked.", "properties": {"barrier for holes": {"bar": "missed, with too few cases, an error in a change of 0.43 eV, against a bar of 0.35 and 0.73 for predicting no change, and an error in a value of 0.58 eV, against a bar of 0.17", "least_change_taken_as_resolved": "0.75 eV"}}, "failed": {"barrier for electrons": "an error in a change of 0.83 eV, against a bar of 0.13 and 0.27 for predicting no change"}}, "warnings": "An alloy is one small ordered cell, the interfaces are undoped, and the atoms don't vibrate. Whether a layer could be grown, or would relax its strain, separate or take another structure, is untested. Each bulk layer keeps a centre of inversion, so a ferroelectric is calculated unpolarised. The superlattice's free planes can polarise. In five junctions with a titanate, barring their moves in the plane changed the r²SCAN line-up by up to 0.05 eV. Relaxed in the DFT code's r²SCAN, eleven alloys' lattice constants lay from 0.1% below to 0.8% above the interpolated ones, so an alloy's strains can be out by that much. Two B cations in equal amounts are in rock-salt order, whose gap may be far from a random alloy's. The layers share an AO plane at one interface and a BO₂ plane at the other, and the barriers are the mean of the two. Those planes leave no charge even where the cations' valences differ, so any electron gas is left out.", "definitions": "The barrier for electrons is the second layer's conduction edge less the first's, and that for holes is the first's valence edge less the second's. Of the four methods, the last is the result, and the only one that the check against measurements speaks of. The substrate only sets the lattice in the plane. Strain is positive under tension, against a lattice that in an alloy is interpolated linearly between calculated ones.", "barriers_from_the_first_layer_into_the_second_eV": {"r²SCAN": {"electrons": 0.391, "holes": 0.431}, "HSE06": {"electrons": 0.496, "holes": 0.444}, "dielectric-dependent hybrid": {"electrons": 0.529, "holes": 0.5}, "that hybrid with spin–orbit coupling": {"electrons": 0.485, "holes": 0.487}}, "calculated_alignment": "straddling (type I)", "layers": [{"material": "BiLuO₃", "is_an_ordered_model_of_an_alloy": false, "strains_along_the_cell_vectors_in_the_plane_percent": [0.0, 0.0], "principal_strains_in_the_plane_percent": [0.0, 0.0], "strain_along_the_growth_percent": -0.39, "mean_bonds_A": {"Lu–O": 2.231}, "mean_B_O_B_angles_degrees": {"in the plane": 138.1, "across the plane": 135.5}, "electronic_permittivity_r2scan": 5.44, "share_of_exact_exchange": 0.184, "orbitals_of_the_edges_r2scan": {"valence": {"O 2p": 0.77, "Lu 4f": 0.031, "Bi 6s": 0.181, "Bi 6p": 0.014}, "conduction": {"O 2s": 0.154, "O 2p": 0.152, "Lu 5s": 0.006, "Lu 6s": 0.025, "Lu 5d": 0.136, "Bi 6p": 0.526}}, "gap_eV": {"r²SCAN": 3.204, "HSE06": 3.828, "dielectric-dependent hybrid": 4.078, "that hybrid with spin–orbit coupling": 3.557}, "structure_before_relaxing_A": {"symbols": ["O", "O", "O", "O", "O", "O", "O", "O", "O", "O", "O", "O", "Lu", "Lu", "Lu", "Lu", "Bi", "Bi", "Bi", "Bi"], "cell": [[5.884, 0.0, 0.0], [0.0, 5.884, 0.0], [0.0, 0.0, 8.321]], "positions": [[1.3239, 1.6181, -0.208031], [4.2659, 1.3239, 0.208031], [1.6181, 4.5601, -0.208031], [4.5601, 4.2659, 0.208031], [0.294192, 0.0, 2.08025], [2.647808, 2.942, 2.08025], [1.3239, 1.6181, 4.368531], [4.2659, 1.3239, 3.952469], [1.6181, 4.5601, 4.368531], [4.5601, 4.2659, 3.952469], [-0.294192, 0.0, 6.24075], [3.236192, 2.942, 6.24075], [0.0, 0.0, 0.0], [2.942, 2.942, 0.0], [0.0, 0.0, 4.1605], [2.942, 2.942, 4.1605], [2.942, 0.0, 2.08025], [0.0, 2.942, 2.08025], [2.942, 0.0, 6.24075], [0.0, 2.942, 6.24075]]}, "structure_after_relaxing_A": {"symbols": ["O", "O", "O", "O", "O", "O", "O", "O", "O", "O", "O", "O", "Lu", "Lu", "Lu", "Lu", "Bi", "Bi", "Bi", "Bi"], "cell": [[5.884, 0.0, 0.0], [0.0, 5.884, 0.0], [0.0, 0.0, 8.288197]], "positions": [[1.035536, 1.873154, 7.754596], [3.977536, 1.068846, 0.533601], [1.906464, 4.815154, 7.754596], [4.848464, 4.010846, 0.533601], [0.813407, 0.237517, 2.072049], [2.128593, 3.179517, 2.072049], [1.035536, 1.873154, 4.6777], [3.977536, 1.068846, 3.610497], [1.906464, 4.815154, 4.6777], [4.848464, 4.010846, 3.610497], [5.070593, -0.237517, 6.216148], [3.755407, 2.704483, 6.216148], [0.0, 0.0, -0.0], [2.942, 2.942, -0.0], [-0.0, 0.0, 4.144099], [2.942, 2.942, 4.144099], [2.991926, -0.191477, 2.072049], [-0.049926, 2.750523, 2.072049], [2.892074, 0.191477, 6.216148], [0.049926, 3.133477, 6.216148]]}}, {"material": "Ba₀.₅Pb₀.₅HfO₃", "is_an_ordered_model_of_an_alloy": true, "strains_along_the_cell_vectors_in_the_plane_percent": [0.39, 0.39], "principal_strains_in_the_plane_percent": [0.39, 0.39], "strain_along_the_growth_percent": 0.28, "mean_bonds_A": {"Hf–O": 2.09}, "mean_B_O_B_angles_degrees": {"in the plane": 170.8, "across the plane": 165.4}, "electronic_permittivity_r2scan": 4.96, "share_of_exact_exchange": 0.202, "orbitals_of_the_edges_r2scan": {"valence": {"O 2p": 0.794, "Pb 6s": 0.198, "Pb 6p": 0.005}, "conduction": {"O 2s": 0.024, "O 2p": 0.042, "Hf 5d": 0.725, "Pb 6p": 0.205}}, "gap_eV": {"r²SCAN": 4.025, "HSE06": 4.769, "dielectric-dependent hybrid": 5.107, "that hybrid with spin–orbit coupling": 4.529}, "structure_before_relaxing_A": {"symbols": ["O", "O", "O", "O", "O", "O", "O", "O", "O", "O", "O", "O", "Hf", "Hf", "Hf", "Hf", "Ba", "Pb", "Ba", "Pb"], "cell": [[5.884, 0.0, 0.0], [0.0, 5.884, 0.0], [0.0, 0.0, 8.268547]], "positions": [[1.3239, 1.6181, -0.206731], [4.2659, 1.3239, 0.206731], [1.6181, 4.5601, -0.206731], [4.5601, 4.2659, 0.206731], [0.294175, 0.0, 2.067137], [2.647825, 2.942, 2.067137], [1.3239, 1.6181, 4.341005], [4.2659, 1.3239, 3.927542], [1.6181, 4.5601, 4.341005], [4.5601, 4.2659, 3.927542], [-0.294175, 0.0, 6.20141], [3.236175, 2.942, 6.20141], [0.0, 0.0, 0.0], [2.942, 2.942, 0.0], [0.0, 0.0, 4.134273], [2.942, 2.942, 4.134273], [2.942, 0.0, 2.067137], [0.0, 2.942, 2.067137], [2.942, 0.0, 6.20141], [0.0, 2.942, 6.20141]]}, "structure_after_relaxing_A": {"symbols": ["O", "O", "O", "O", "O", "O", "O", "O", "O", "O", "O", "O", "Hf", "Hf", "Hf", "Hf", "Ba", "Pb", "Ba", "Pb"], "cell": [[5.884, 0.0, 0.0], [0.0, 5.884, 0.0], [0.0, 0.0, 8.311132]], "positions": [[1.393556, 1.548456, 8.137678], [4.32141, 1.379381, 0.002066], [1.56259, 4.504619, 8.309066], [4.490444, 4.335544, 0.173454], [0.126383, 0.234937, 2.077783], [2.705023, 2.818352, 2.077783], [1.393556, 1.548456, 4.32902], [4.32141, 1.379381, 4.1535], [1.56259, 4.504619, 4.157632], [4.490444, 4.335544, 3.982112], [5.757617, -0.234937, 6.233349], [3.178977, 3.065648, 6.233349], [0.0, -0.0, 0.0], [2.942, 2.942, 0.0], [0.0, -0.0, 4.155566], [2.942, 2.942, 4.155566], [2.976046, -0.034002, 2.077783], [0.177157, 2.763056, 2.077783], [2.907954, 0.034002, 6.233349], [-0.177157, 3.120944, 6.233349]]}}], "superlattice": {"thicknesses_A": {"Ba₀.₅Pb₀.₅HfO₃": 22.9, "BiLuO₃": 26.9}, "atoms_held": [1, 3, 6, 8, 11, 14, 17, 20, 23, 26, 29, 31, 34, 36, 39, 42, 45, 48, 51, 53, 56, 59, 63, 66, 70, 73, 76, 79, 82, 85, 89, 92, 95, 98, 102, 105, 108, 111, 115, 118], "structure_before_relaxing_A": {"symbols": ["O", "O", "O", "O", "O", "O", "O", "O", "O", "O", "O", "O", "O", "O", "O", "O", "O", "O", "O", "O", "O", "O", "O", "O", "O", "O", "O", "O", "O", "O", "O", "O", "O", "Hf", "Hf", "Hf", "Hf", "Hf", "Hf", "Hf", "Hf", "Hf", "Hf", "Hf", "Ba", "Ba", "Ba", "Pb", "Pb", "Pb", "Ba", "Ba", "Pb", "Pb", "Pb", "O", "O", "O", "O", "O", "O", "O", "O", "O", "O", "O", "O", "O", "O", "O", "O", "O", "O", "O", "O", "O", "O", "O", "O", "O", "O", "O", "O", "O", "O", "O", "O", "O", "O", "O", "O", "O", "O", "O", "Lu", "Lu", "Lu", "Lu", "Lu", "Lu", "Lu", "Lu", "Lu", "Lu", "Lu", "Lu", "Lu", "Bi", "Bi", "Bi", "Bi", "Bi", "Bi", "Bi", "Bi", "Bi", "Bi", "Bi", "Bi", "Bi"], "cell": [[5.884, 0.0, 0.0], [0.0, 5.884, 0.0], [0.0, 0.0, 49.792253]], "positions": [[1.393556, 1.548456, 49.618799], [1.393556, 1.548456, 8.137678], [1.393556, 1.548456, 16.44881], [4.32141, 1.379381, 8.313198], [4.32141, 1.379381, 16.62433], [1.56259, 4.504619, 49.790187], [1.56259, 4.504619, 8.309066], [1.56259, 4.504619, 16.620198], [4.490444, 4.335544, 8.484586], [4.490444, 4.335544, 16.795718], [0.126383, 0.234937, 2.077783], [0.126383, 0.234937, 10.388915], [0.126383, 0.234937, 18.700047], [2.705023, 2.818352, 2.077783], [2.705023, 2.818352, 10.388915], [2.705023, 2.818352, 18.700047], [1.393556, 1.548456, 4.32902], [1.393556, 1.548456, 12.640152], [1.393556, 1.548456, 20.951284], [4.32141, 1.379381, 4.1535], [4.32141, 1.379381, 12.464632], [4.32141, 1.379381, 20.775764], [1.56259, 4.504619, 4.157632], [1.56259, 4.504619, 12.468764], [1.56259, 4.504619, 20.779896], [4.490444, 4.335544, 3.982112], [4.490444, 4.335544, 12.293244], [4.490444, 4.335544, 20.604376], [5.757617, 5.649063, 6.233349], [5.757617, 5.649063, 14.544481], [3.178977, 3.065648, 6.233349], [3.178977, 3.065648, 14.544481], [3.178977, 3.065648, 22.855613], [0.0, 0.0, 0.0], [0.0, 0.0, 8.311132], [0.0, 0.0, 16.622264], [2.942, 2.942, 8.311132], [2.942, 2.942, 16.622264], [0.0, 0.0, 4.155566], [0.0, 0.0, 12.466698], [0.0, 0.0, 20.77783], [2.942, 2.942, 4.155566], [2.942, 2.942, 12.466698], [2.942, 2.942, 20.77783], [2.976046, 5.849998, 2.077783], [2.976046, 5.849998, 10.388915], [2.976046, 5.849998, 18.700047], [0.177157, 2.763056, 2.077783], [0.177157, 2.763056, 10.388915], [0.177157, 2.763056, 18.700047], [2.907954, 0.034002, 6.233349], [2.907954, 0.034002, 14.544481], [5.706843, 3.120944, 6.233349], [5.706843, 3.120944, 14.544481], [5.706843, 3.120944, 22.855613], [1.035536, 1.873154, 24.394061], [1.035536, 1.873154, 32.682258], [1.035536, 1.873154, 40.970455], [3.977536, 1.068846, 25.461263], [3.977536, 1.068846, 33.74946], [3.977536, 1.068846, 42.037657], [3.977536, 1.068846, 0.533601], [1.906464, 4.815154, 24.394061], [1.906464, 4.815154, 32.682258], [1.906464, 4.815154, 40.970455], [4.848464, 4.010846, 25.461263], [4.848464, 4.010846, 33.74946], [4.848464, 4.010846, 42.037657], [4.848464, 4.010846, 0.533601], [0.813407, 0.237517, 26.999711], [0.813407, 0.237517, 35.287908], [0.813407, 0.237517, 43.576105], [2.128593, 3.179517, 26.999711], [2.128593, 3.179517, 35.287908], [2.128593, 3.179517, 43.576105], [1.035536, 1.873154, 29.605362], [1.035536, 1.873154, 37.893559], [1.035536, 1.873154, 46.181756], [3.977536, 1.068846, 28.538159], [3.977536, 1.068846, 36.826356], [3.977536, 1.068846, 45.114553], [1.906464, 4.815154, 29.605362], [1.906464, 4.815154, 37.893559], [1.906464, 4.815154, 46.181756], [4.848464, 4.010846, 28.538159], [4.848464, 4.010846, 36.826356], [4.848464, 4.010846, 45.114553], [5.070593, 5.646483, 22.855613], [5.070593, 5.646483, 31.14381], [5.070593, 5.646483, 39.432007], [5.070593, 5.646483, 47.720204], [3.755407, 2.704483, 31.14381], [3.755407, 2.704483, 39.432007], [3.755407, 2.704483, 47.720204], [0.0, 0.0, 24.927662], [0.0, 0.0, 33.215859], [0.0, 0.0, 41.504056], [2.942, 2.942, 24.927662], [2.942, 2.942, 33.215859], [2.942, 2.942, 41.504056], [2.942, 2.942, -0.0], [0.0, 0.0, 29.071761], [0.0, 0.0, 37.359958], [0.0, 0.0, 45.648155], [2.942, 2.942, 29.071761], [2.942, 2.942, 37.359958], [2.942, 2.942, 45.648155], [2.991926, 5.692523, 26.999711], [2.991926, 5.692523, 35.287908], [2.991926, 5.692523, 43.576105], [5.834074, 2.750523, 26.999711], [5.834074, 2.750523, 35.287908], [5.834074, 2.750523, 43.576105], [2.892074, 0.191477, 22.855613], [2.892074, 0.191477, 31.14381], [2.892074, 0.191477, 39.432007], [2.892074, 0.191477, 47.720204], [0.049926, 3.133477, 31.14381], [0.049926, 3.133477, 39.432007], [0.049926, 3.133477, 47.720204]]}, "structure_after_relaxing_A": {"symbols": ["O", "O", "O", "O", "O", "O", "O", "O", "O", "O", "O", "O", "O", "O", "O", "O", "O", "O", "O", "O", "O", "O", "O", "O", "O", "O", "O", "O", "O", "O", "O", "O", "O", "Hf", "Hf", "Hf", "Hf", "Hf", "Hf", "Hf", "Hf", "Hf", "Hf", "Hf", "Ba", "Ba", "Ba", "Pb", "Pb", "Pb", "Ba", "Ba", "Pb", "Pb", "Pb", "O", "O", "O", "O", "O", "O", "O", "O", "O", "O", "O", "O", "O", "O", "O", "O", "O", "O", "O", "O", "O", "O", "O", "O", "O", "O", "O", "O", "O", "O", "O", "O", "O", "O", "O", "O", "O", "O", "O", "Lu", "Lu", "Lu", "Lu", "Lu", "Lu", "Lu", "Lu", "Lu", "Lu", "Lu", "Lu", "Lu", "Bi", "Bi", "Bi", "Bi", "Bi", "Bi", "Bi", "Bi", "Bi", "Bi", "Bi", "Bi", "Bi"], "cell": [[5.884, 0.0, 0.0], [0.0, 5.884, 0.0], [0.0, 0.0, 49.792253]], "positions": [[1.116745, 1.701996, 49.283272], [1.393556, 1.548456, 8.137678], [1.472493, 1.451407, 16.440049], [4.32141, 1.379381, 8.313198], [4.347448, 1.387801, 16.664636], [1.793443, 4.80948, 49.331991], [1.56259, 4.504619, 8.309066], [1.513118, 4.440248, 16.521404], [4.490444, 4.335544, 8.484586], [4.489597, 4.316428, 16.821444], [0.221105, -0.118958, 2.041653], [0.126383, 0.234937, 10.388915], [0.21205, -0.128868, 18.700368], [2.689181, 2.960034, 2.10272], [2.705023, 2.818352, 10.388915], [2.730856, 2.905985, 18.699496], [1.504521, 1.404898, 4.329253], [1.393556, 1.548456, 12.640152], [1.428354, 1.51138, 21.068473], [4.363966, 1.394958, 4.091082], [4.32141, 1.379381, 12.464632], [4.373025, 1.412633, 20.515241], [1.474091, 4.404044, 4.283918], [1.56259, 4.504619, 12.468764], [1.547044, 4.469334, 21.006013], [4.470935, 4.335222, 3.958614], [4.490444, 4.335544, 12.293244], [4.504927, 4.320936, 20.456989], [5.713916, 5.652063, 6.227288], [5.757617, 5.649063, 14.544481], [3.213203, 3.057192, 6.235086], [3.178977, 3.065648, 14.544481], [3.436424, 2.7136, 22.798639], [-0.077094, 0.030827, -0.041506], [0.0, 0.0, 8.311132], [0.005635, 0.048468, 16.625551], [2.942, 2.942, 8.311132], [2.884714, 2.940854, 16.631632], [0.003584, 0.042272, 4.157933], [0.0, 0.0, 12.466698], [-0.029431, 0.037825, 20.797793], [2.888794, 2.925496, 4.144893], [2.942, 2.942, 12.466698], [2.971092, 2.978047, 20.753521], [2.927383, 5.849854, 2.148582], [2.976046, 5.849998, 10.388915], [2.933448, 5.907474, 18.699501], [-0.058287, 3.178751, 2.19026], [0.177157, 2.763056, 10.388915], [-0.118829, 3.226505, 18.652602], [2.913654, 0.022777, 6.253692], [2.907954, 0.034002, 14.544481], [5.693626, 3.165704, 6.255109], [5.706843, 3.120944, 14.544481], [5.984889, 2.983236, 22.678505], [1.303038, 1.707588, 24.333381], [1.035536, 1.873154, 32.682258], [1.039909, 1.866876, 40.957107], [3.960468, 1.00474, 25.17446], [3.977536, 1.068846, 33.74946], [3.977979, 1.067757, 42.035763], [4.113994, 1.075226, 0.160146], [1.983398, 4.860754, 24.540454], [1.906464, 4.815154, 32.682258], [1.90142, 4.808404, 40.954961], [4.897549, 3.996377, 25.472175], [4.848464, 4.010846, 33.74946], [4.847587, 4.012138, 42.041136], [4.852424, 4.074697, 0.231764], [0.827225, 0.244164, 27.003507], [0.813407, 0.237517, 35.287908], [0.833795, 0.241104, 43.57087], [2.149896, 3.236645, 27.012998], [2.128593, 3.179517, 35.287908], [2.114512, 3.182302, 43.562921], [1.057909, 1.881935, 29.602002], [1.035536, 1.873154, 37.893559], [1.073125, 1.848604, 46.216031], [4.03102, 1.116653, 28.430767], [3.977536, 1.068846, 36.826356], [3.994727, 1.071625, 45.110602], [1.928122, 4.825872, 29.597043], [1.906464, 4.815154, 37.893559], [1.895961, 4.803898, 46.216031], [4.886271, 4.009473, 28.545069], [4.848464, 4.010846, 36.826356], [4.866694, 4.008662, 45.130387], [5.309567, 5.819913, 22.801448], [5.070203, 5.652262, 31.132637], [5.070593, 5.646483, 39.432007], [5.17909, 5.623144, 47.735295], [3.769657, 2.708198, 31.141334], [3.755407, 2.704483, 39.432007], [3.737887, 2.70826, 47.656577], [0.080824, -0.032849, 24.883833], [0.0, 0.0, 33.215859], [0.007805, -0.000615, 41.505222], [2.964206, 3.011292, 24.922201], [2.942, 2.942, 33.215859], [2.937227, 2.943346, 41.50345], [2.986616, 2.951044, -0.038046], [0.000536, 0.019975, 29.059325], [0.0, 0.0, 37.359958], [0.035057, 0.001886, 45.644279], [2.968763, 2.941256, 29.073391], [2.942, 2.942, 37.359958], [2.921228, 2.946189, 45.632847], [2.961475, 5.681485, 26.898423], [2.991926, 5.692523, 35.287908], [3.013745, 5.699403, 43.584647], [5.856842, 2.771416, 27.0263], [5.834074, 2.750523, 35.287908], [5.823138, 2.751987, 43.583554], [2.977986, 0.429088, 23.057138], [2.885937, 0.186645, 31.148983], [2.892074, 0.191477, 39.432007], [2.888333, 0.205287, 47.778616], [0.061535, 3.142057, 31.141369], [0.049926, 3.133477, 39.432007], [0.016702, 3.135632, 47.76279]]}}, "run_times": ["r²SCAN relaxation of a strained layer in the DFT code, 4 runs (20 atoms): 40 to 169 s each on 16 vCPUs (AMD EPYC, Intel Xeon).", "r²SCAN bands and permittivity of a strained layer in the DFT code, 2 runs (20 atoms): 175 to 218 s each on 16 vCPUs (Intel Xeon).", "r²SCAN, HSE06, dielectric-dependent hybrid and spin–orbit levels of a strained layer in the DFT code, 2 runs (20 atoms): 152 to 409 s each on 16 vCPUs (AMD EPYC, Intel Xeon).", "r²SCAN relaxation of the superlattice (120 atoms): 523 s on 16 vCPUs (Intel Xeon)."]}